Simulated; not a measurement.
{"formula": "ZrNi9Al2", "space_group": "P4/mmm", "property": "optical response and colour of a metal", "method": {"name": "r²SCAN", "program": "dft", "known_error": "In our tests on 21 metals, its reflectance near 633 nm missed the measured one by 4 percentage points in the median, but by 19 to 28 in copper, TiN and AuAl₂, and in an earlier test by 38 in VN."}, "notes": ["The spectrum is that of independent particles, without local fields or spin–orbit coupling. The free electrons' damping isn't calculated, but taken as 0.1 eV. The transitions between bands are smeared by 0.1 eV, and their lifetimes, which would smooth peaks and dips, are left out.", "A reflectance is a flat surface's at normal incidence, and the colour is that of its mirror reflection in daylight. They and ε are means over polarisations. The film is free-standing and has that mean ε, and the sunlight is AM1.5G. The sphere is far smaller than the wavelength, and a value for a range is a mean over photon energy.", "These are the figures of the magnetic order that is given, and can change much with that order. The plasma energy and colour can be far off if the moments are false.", "The lowest plasmon is taken as the first energy at which ε₁ rises through zero with an ε₂ under 2, or under 5 if that zero is sharp. The strongest peak of energy loss can lie far higher. Over 8 eV ε₁ often grazes zero, so the plasmon can be many eV wide, and another zero could have counted. Its energy hasn't been tested against measurement."], "caution": "The crystal's structure or ground state is in some doubt; see the notes after the results.", "values": {"unscreened_plasma_energy_of_free_electrons_eV": 2.82, "least_unscreened_plasma_energy_over_polarisations_eV": 2.33, "polarisation_of_plasmon_and_onset": "across c", "lowest_plasmon_eV": 17.42, "interband_onset_eV": null, "reflectance_percent": {"450 nm": 56, "550 nm": 63, "633 nm": 67, "650 nm": 67}, "permittivity_at_633_nm": {"ε1": -11, "ε2": 31}, "interband_ε2": {"0.5 eV": 39, "0.75 eV": 47, "1 eV": 44, "1.25 eV": 50, "1.5 eV": 47, "2 eV": 29, "3 eV": 15, "5 eV": 7.9}, "plasmonic_quality_−ε1/ε2_at_633_nm": 0.34, "colour_CIELAB": {"L*": 83, "a*": 2, "b*": 6, "C*": 6}, "sunlight_absorbed_by_an_opaque_piece_percent": 37, "daylight_through_a_10_nm_film_percent": 19, "width_of_hyperbolic_range_eV": 0.0, "absorption_of_a_small_sphere_in_water_um2_per_um3": {"400 to 700 nm": 14, "700 to 1350 nm": 2.7}, "mean_interband_ε2_from_800_to_2500_nm": 47}, "structure": {"cell": {"a": 3.617, "c": 10.614}, "sites": [["Zr", "1a", 0, 0, 0], ["Ni", "1c", 0.5, 0.5, 0], ["Ni", "2e", 0, 0.5, 0.5], ["Ni", "2h", 0.5, 0.5, 0.3397], ["Ni", "4i", 0, 0.5, 0.1798], ["Al", "2g", 0, 0, 0.3404]], "relaxed_in": "r²SCAN", "starting_structure": "a calculated one from the Alexandria database"}, "ground_state": {"method": "r²SCAN", "program": "dft", "energy_above_hull_meV_per_atom": 11, "magnetic_order": "ferromagnetic", "kind_of_order_is_decided_in_this_method": false}, "notes_on_the_results": {"notes": ["The free electrons' plasma energy is 2.82 eV (3.0 across c and 2.3 along c). The plasmon is given for light polarised across c, where the crystal conducts best. That polarisation's ε₁ first rises through zero at 0.40 eV, but with an ε₂ of 51 that is too damped to count as a plasmon. The lowest zero that is sharp, or has little loss, is the plasmon at 17.42 eV.", "Up to 8 eV, the mean ε₂ of the transitions between bands has a local peak of 50 at 1.2 eV. For light polarised across c, the ε₂ of the transitions between bands is already over 1 at 0.3 eV, the lowest energy that is looked at, so no onset is given. A clear window, in which it stays under 1 just above the plasmon, is looked for only where the plasmon lies under 5 eV.", "At 633 nm, depending on the polarisation, it reflects 66% across c and 70% along c, a contrast of 5 points by the unrounded values.", "The absorption of a small sphere of it in water has no strong, clear peak between 0.5 and 5 eV, but rises to 67 μm² per μm³ by 5 eV. The sphere's plasmon needs ε₁ near −3.5 and a small ε₂.", "From 0.3 eV, the lowest energy that is looked at, to 0.39 eV, ε₁ is negative for one polarisation and positive for another, and that is the widest of several such stretches. But to count as hyperbolic it has to be larger in size than ε₂ in both, and no such range is 0.05 eV wide. Within that stretch it comes nearest at 0.34 eV, where ε is −13 + 60i across c and 16 + 72i along c.", "The remaining notes are on the crystal's structure and ground state.", "The magnetic order is undecided, since the lowest states are too close to rank with confidence. DFT often gives a metal weak moments that the real one lacks, so this one's may not be real."]}, "run_times": {"this_property": ["r²SCAN single point with independent-particle optics (12 atoms, 784 k-points, 196-point k-mesh for the optics, 189 bands, k·p interpolation between the k-points, spin-polarised): 64 s on 16 vCPUs (AMD EPYC)."]}}